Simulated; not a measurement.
{"formula": "TaFe2", "space_group": "P6_3/mmc", "property": "relaxed structure and ground state", "method": {"name": "LAK", "program": "VASP 6.6.1", "in_general": "The crystal is relaxed with density functional theory in VASP, a plane-wave PAW code, using LAK, a meta-GGA functional, with spin. DFT starts from a learned potential's guess (PET-MAD or PET-OMat) where that lies near the starting structure, and from the starting structure too where the guess goes far. A few collinear magnetic orders are tried wherever a moment survives, and the relaxation keeps the starting symmetry unless such an order lowers it. All this is at 0 K, for perfectly ordered crystals, without zero-point energy, spin–orbit coupling, a Hubbard U or long-range dispersion forces. VASP gives the energies, forces and stresses, and our own optimiser moves the atoms and the cell, with the stress corrected for the finite cutoff."}, "structure": {"cell": {"a": 4.971, "c": 8.07}, "sites": [["Ta", "4f", "1/3", "2/3", 0.0582], ["Fe", "2a", 0, 0, 0], ["Fe", "6h", 0.8309, 0.6618, 0.25]], "relaxed_in": "LAK", "starting_structure": "a calculated one from the Materials Project", "before_relaxation": {"space_group": "P6_3/mmc", "cell": {"a": 4.865, "c": 7.906}, "sites": [["Ta", "4f", "1/3", "2/3", 0.0577], ["Fe", "2a", 0, 0, 0], ["Fe", "6h", 0.8307, 0.6614, 0.25]]}}, "values": {"volume_Å3_per_atom": 14.39, "density_g_per_cm3": 11.25, "formation_energy_eV_per_atom": -0.013, "band_gap_eV": 0.0, "magnetic_order": "ferromagnetic", "net_spin_moment_μB_per_formula_unit": 4.76, "largest_atomic_spin_moment_μB": 2.85}, "notes_on_the_results": {"notes": ["Relaxed TaFe₂: space group P6_3/mmc, 12 atoms in the primitive cell, 14.39 Å³ per atom, 11.25 g/cm³", "Neighbours: Ta has 12 Fe (3 at 2.86, 3 at 2.91 and 6 at 2.93 Å) and 4 Ta (3 at 3.02 and 1 at 3.10 Å). Fe1 has 6 Fe at 2.49 Å and 6 Ta at 2.91 Å [icosahedron]. Fe2 has 6 Fe (2 at 2.45, 2 at 2.49 and 2 at 2.52 Å) and 6 Ta (2 at 2.86 and 4 at 2.93 Å) [icosahedron].", "Formation energy: −0.013 eV per atom, from bcc Ta (space group Im-3m) and ferromagnetic bcc Fe (space group Im-3m).", "Magnetism: ferromagnetic, with a net moment of 4.76 μB per formula unit (μ₀M = 1.284 T). The moments within atomic spheres, whose radii are about 0.4 of each atom's shortest bond and so grow with it, are Ta −0.35, Fe1 2.85, Fe2 2.85 μB. The opposed moments on Ta are too small to count in the order's name, and over 0.5 μB they would make it ferrimagnetic.", "This is the lowest state found from 11 collinear starts (one more did not converge). On the structure relaxed from parallel spins, rougher runs with fewer k-points give the states these energies in meV per Fe, by the share of pairs that are opposed: parallel, 0; 2/3 of Fe2–Fe2 at 2.45 Å and none of Fe1–Fe2 at 2.49 Å, +72; none of Fe2–Fe2 at 2.45 Å and half of Fe1–Fe2 at 2.49 Å, +111. With each relaxed and with the full k-points, the best other state lies 67 meV per Fe higher. The list leaves out further states, from +130 up.", "Band gap (LAK): none, so it is a metal. The density of states at the Fermi level, averaged over about 0.1 eV, is 0.69 per eV per atom. Its spin polarisation is 50%, in favour of the majority spin."]}, "run_times": {"this_calculation": ["VASP, LAK single point, 7 runs (12 atoms, light settings): from 19 min (196 k-points) to 3.4 h (192 k-points, spin-polarised) on 4 vCPUs (AMD EPYC), summing to 7.2 h.", "VASP, LAK single point, 8 runs (spin-polarised): from 12 min (12 atoms, 196 k-points, light settings) to 4.3 h (24 atoms, 96 k-points, light settings) on 16 vCPUs, summing to 9.4 h.", "The learned potential PET-OMat, finite-difference Hessian to precondition DFT's relaxation, 5 runs: from 10 s (12 atoms) to 16 s (24 atoms) on 4 vCPUs, summing to 70 s.", "VASP, LAK relaxation, 2 runs (12 atoms, spin-polarised): 50 min (196 k-points, 6 steps) and 83 min (320 k-points, 3 steps) on 16 vCPUs.", "VASP, LAK relaxation, 3 runs (24 atoms, spin-polarised): from 1.9 h (60 k-points, 6 steps) to 6.8 h (60 k-points, 7 steps) on 32 vCPUs (AMD EPYC), summing to 11 h.", "VASP, LAK single point, unfinished (24 atoms, 96 k-points, spin-polarised, light settings): 6.0 h on 16 vCPUs (AMD EPYC).", "VASP, LAK relaxation, with its SCF unconverged (12 atoms, 320 k-points, spin-polarised): 1.7 h on 16 vCPUs (Intel Xeon).", "VASP, LAK relaxation, with its SCF unconverged (24 atoms, 60 k-points, spin-polarised): 4.3 h on 32 vCPUs (AMD EPYC).", "VASP, check of an input that wasn't run, unfinished: 2 s on 16 vCPUs (Intel Xeon).", "VASP, check of an input that wasn't run, unfinished: 2 s on 32 vCPUs (AMD EPYC).", "VASP, LAK single point with band energies, 3 runs (12 atoms, 320 k-points, bands at 88 k-points, spin-polarised): 36 to 62 min each on 16 vCPUs (AMD EPYC), summing to 2.4 h.", "Together these used 867 vCPU-hours."]}}